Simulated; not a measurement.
{"formula": "Mo3MnB3", "space_group": "Cmcm", "property": "electric field gradients and quadrupole couplings", "method": {"name": "r²SCAN", "program": "dft", "known_error": "In our tests on 74 crystals, none a known magnet or with a U, 83 quadrupole couplings lay typically 10% from the measured ones, but small ones can be far off, and in four salts with nearly degenerate d orbitals Fe's Mössbauer splittings were mostly 1.6 to 3 times too large."}, "notes": ["The gradients are for atoms at rest. Vzz is the tensor's principal value of largest size. A coupling is the size of eQVzz/h, for the isotope's tabulated quadrupole moment Q (Stone, IAEA, INDC(NDS)-0833, 2021). A site's number counts its element's sites in the structure's order.", "The gradients are those of the magnetic state, whose order, uneven filling of the orbitals or slight distortion can give a site a gradient or an asymmetry that the structure's symmetry forbids. Where it makes a site's atoms differ, the largest is given. An NQR line leaves out the hyperfine field of that order, which would split it.", "The remaining notes are on the crystal's structure and ground state.", "A non-collinear magnetic order, of which none was calculated, may be lower.", "r²SCAN can give a metal moments that are too large, or that the real one lacks, and can choose the wrong order."], "caution": "Some of these results are doubtful; see the notes after them.", "values": {"sites": {"Mo1": {"Vzz_1e21_V_per_m2": -4.41, "asymmetry": 0.17, "isotope": "95Mo", "quadrupole_coupling_size_MHz": 2.35, "highest_NQR_line_MHz": 0.7}, "Mo2": {"Vzz_1e21_V_per_m2": 3.91, "asymmetry": 0.39, "isotope": "95Mo", "quadrupole_coupling_size_MHz": 2.08, "highest_NQR_line_MHz": 0.608}, "Mn": {"Vzz_1e21_V_per_m2": 1.04, "asymmetry": 0.27, "isotope": "55Mn", "quadrupole_coupling_size_MHz": 8.31, "highest_NQR_line_MHz": 2.46}, "B1": {"Vzz_1e21_V_per_m2": -0.15, "asymmetry": 0.1, "Vzz_axis": "along a", "isotope": "11B", "quadrupole_coupling_size_MHz": 0.149, "highest_NQR_line_MHz": 0.074}, "B2": {"Vzz_1e21_V_per_m2": -0.38, "asymmetry": 0.4, "Vzz_axis": "along a", "isotope": "11B", "quadrupole_coupling_size_MHz": 0.372, "highest_NQR_line_MHz": 0.191}}}, "structure": {"cell": {"a": 3.152, "b": 8.504, "c": 10.929}, "sites": [["Mo", "4c", 0, 0.0058, 0.25], ["Mo", "8f", 0, 0.2942, 0.1088], ["Mn", "4a", 0, 0, 0], ["B", "4c", 0, 0.7129, 0.25], ["B", "8f", 0, 0.4059, 0.6077]], "relaxed_in": "r²SCAN", "starting_structure": "a guess, made by putting other elements into another crystal's structure, and relaxing or resizing it with learned potentials"}, "ground_state": {"method": "r²SCAN", "program": "dft", "energy_above_hull_meV_per_atom": 53, "magnetic_order": "ferromagnetic", "kind_of_order_is_decided_in_this_method": false}, "notes_on_the_results": {"notes": ["By Löwdin's projections, B1's p orbital along the axis of Vzz holds 0.89 electrons, and the two across it 0.86 each on average; B2's p orbital along the axis of Vzz holds 0.93 electrons, and the two across it 0.88 each on average. These counts move charge from anions to cations, so they compare only between sites with like neighbours, and to about 0.03 electron. In our tests an imbalance of under 0.2 electron followed the gradient poorly.", "At Mo1, Mo2 and Mn, a coarser mesh of k-points may change the gradient by up to a quarter, or by 0.04 × 10²¹ V/m² where it is small.", "The remaining notes are on the crystal's structure and ground state.", "The magnetic order is undecided, since the lowest states are too close to rank with confidence."]}, "run_times": {"this_property": ["r²SCAN single point with electric field gradients, 2 runs (14 atoms, spin-polarised): 37 s (648 k-points) and 63 s (1,280 k-points) on 16 vCPUs (AMD EPYC).", "r²SCAN single point (14 atoms, 648 k-points, spin-polarised): 43 s on 16 vCPUs (AMD EPYC).", "Together these used 38 vCPU-minutes."]}}